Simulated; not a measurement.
{"series": "Selective deposition: a molecule's loss from a layer of IMe [1,3-dimethylimidazol-2-ylidene] on each surface, by H₂O [water]", "what_changes": "the surface", "about": "These values are gathered from the members' own records, and the series may have further members that aren't given here. A pair of members is compared in the methods that have both. The methods disagree on it if two put it in opposite orders, each by more than any stated margin, and it's otherwise too close to tell if one is within that margin. Signs are counted likewise. A percentage is null where the mean size is within the margin. Agreement between methods doesn't show that they're right.", "quantities": [{"quantity": "the energy of the fastest reaction's top, from the reactants, in eV", "methods_and_checks": ["Each member is the first loss from one small, full layer, of a molecule from its better-held half (or of the nearest pairs, for a disulfide). A molecule's going back as it came is left out of the losses by heat. Which sorts were searched depends on what lies near those molecules, such as a proton of the face's, so a difference between members may be their packings' doing. A lower path, or another reaction altogether, may exist. Plane-wave PAW DFT on slabs in the DFT code. Learned potentials proposed the structures, r²SCAN+rVV10 converged them, and any other method is a single point on those. Energies have no zero-point terms. The fastest of the searched reactions is taken for each member, by transition-state theory at 250 °C and 10 Pa, so its sort can change along the series. No rate can exceed the gas's collisions with a site. A star marks what is bound to the surface, and an amorphous face is one small patch, whose sites may not be typical. A product can fall back until its by-product leaves, or until a further step uses it up, which is assumed to take a second. An H atom that splits off an arriving molecule on a metal is assumed not to return. This method's transition states missed our check against measurements: r²SCAN+rVV10 put 18 of 19, mostly of small molecules on silicon and metals, lower against the gas than experiments do, and was off by 0.38 eV on average (76% of their mean size, or 3.7 decades in a rate at 250 °C), and rev-vdW-DF2 by 0.30 eV (59%). A second check judged r²SCAN+rVV10's mean errors by pass marks that we fixed beforehand. Its measurements are mostly of small molecules, and its desorptions mostly of weakly bound ones, near 200 K. The 55 free-energy barriers to desorption from metals were 22% off, mostly too high, which passes, but is no better than guessing one value for all (rev-vdW-DF2 was 30% off, mostly too low, and misses). Without Au and Ag r²SCAN+rVV10's error is 32%, which would miss. The 31 on bare oxides and graphite were 18% off, which passes (rev-vdW-DF2 was 29% off, and misses). The 20 prefactors of desorption were 1.5 decades off, mostly too high, which only just passes, but is no better than guessing one value for all. The 16 free-energy barriers to a first reaction on metals were 26% off, mostly too low, which misses (rev-vdW-DF2 was 26% off, mostly too low, and misses). The 14 free-energy barriers to a layer's decomposition on metals were 51% off, mostly too high, which misses, and is no better than guessing one value for all (rev-vdW-DF2 was 50% off, and misses). The worst was four times too high, in a perfect layer that left its fragments no free site, and 3 more layers gave no value. The 10 chances that a precursor reacts at a collision were 4.2 decades off, too high in 8, which misses, and is no better than guessing one value for all (rev-vdW-DF2 was 4.0 decades off, too high in 8, and misses). About half of those references are our estimates from the dose that saturates a face, whereas the calculation is for its best site. The 12 chances that H₂ or CH₄ reacts at a collision with a metal were 1.6 decades off, too high in 12, which passes (rev-vdW-DF2 was 1.0 decades off, too high in 10, and passes). The 43 full layers' densities were 27% off, which misses. On metals the outcome was right for 42 of 43 molecules that react on heating, and 18 of 27 that leave whole, which misses. Another 5 of its slowest cases hadn't ended. No rate was checked for a precursor of Mo, Ru or Hf, on a native oxide, or for any precursor on a layer. These are calculated steps on ideal slabs, and no forecast of whether or where a film grows, even where the methods agree. A rule that we built on such steps called 22 of 50 published cases of selective deposition rightly (44%), where always saying “no selectivity” gets 25."], "members": [{"member": "bare Cu(111)", "note": "C₅H₇N₂* + H₂O → IMe + OH*. In r²SCAN+rVV10 its products lie 0.28 eV above that top, which can matter more to its rate. Its cell is the wider one. The layer is crowded, in that its weakest molecule gains 0.6 eV less than a lone one in r²SCAN+rVV10. Any one molecule's loss can relieve that, so a fast loss may only thin the layer.", "r²SCAN+rVV10": 0.32, "rev-vdW-DF2": 0.48, "optB88-vdW": 0.43}]}, {"quantity": "the fastest reaction's barrier from the bound molecule, in eV", "methods_and_checks": ["Each member is the first loss from one small, full layer, of a molecule from its better-held half (or of the nearest pairs, for a disulfide). A molecule's going back as it came is left out of the losses by heat. Which sorts were searched depends on what lies near those molecules, such as a proton of the face's, so a difference between members may be their packings' doing. A lower path, or another reaction altogether, may exist. Plane-wave PAW DFT on slabs in the DFT code. Learned potentials proposed the structures, r²SCAN+rVV10 converged them, and any other method is a single point on those. Energies have no zero-point terms. The fastest of the searched reactions is taken for each member, by transition-state theory at 250 °C and 10 Pa, so its sort can change along the series. No rate can exceed the gas's collisions with a site. A star marks what is bound to the surface, and an amorphous face is one small patch, whose sites may not be typical. A product can fall back until its by-product leaves, or until a further step uses it up, which is assumed to take a second. An H atom that splits off an arriving molecule on a metal is assumed not to return. This method's transition states missed our check against measurements: r²SCAN+rVV10 put 18 of 19, mostly of small molecules on silicon and metals, lower against the gas than experiments do, and was off by 0.38 eV on average (76% of their mean size, or 3.7 decades in a rate at 250 °C), and rev-vdW-DF2 by 0.30 eV (59%). A second check judged r²SCAN+rVV10's mean errors by pass marks that we fixed beforehand. Its measurements are mostly of small molecules, and its desorptions mostly of weakly bound ones, near 200 K. The 55 free-energy barriers to desorption from metals were 22% off, mostly too high, which passes, but is no better than guessing one value for all (rev-vdW-DF2 was 30% off, mostly too low, and misses). Without Au and Ag r²SCAN+rVV10's error is 32%, which would miss. The 31 on bare oxides and graphite were 18% off, which passes (rev-vdW-DF2 was 29% off, and misses). The 20 prefactors of desorption were 1.5 decades off, mostly too high, which only just passes, but is no better than guessing one value for all. The 16 free-energy barriers to a first reaction on metals were 26% off, mostly too low, which misses (rev-vdW-DF2 was 26% off, mostly too low, and misses). The 14 free-energy barriers to a layer's decomposition on metals were 51% off, mostly too high, which misses, and is no better than guessing one value for all (rev-vdW-DF2 was 50% off, and misses). The worst was four times too high, in a perfect layer that left its fragments no free site, and 3 more layers gave no value. The 10 chances that a precursor reacts at a collision were 4.2 decades off, too high in 8, which misses, and is no better than guessing one value for all (rev-vdW-DF2 was 4.0 decades off, too high in 8, and misses). About half of those references are our estimates from the dose that saturates a face, whereas the calculation is for its best site. The 12 chances that H₂ or CH₄ reacts at a collision with a metal were 1.6 decades off, too high in 12, which passes (rev-vdW-DF2 was 1.0 decades off, too high in 10, and passes). The 43 full layers' densities were 27% off, which misses. On metals the outcome was right for 42 of 43 molecules that react on heating, and 18 of 27 that leave whole, which misses. Another 5 of its slowest cases hadn't ended. No rate was checked for a precursor of Mo, Ru or Hf, on a native oxide, or for any precursor on a layer. These are calculated steps on ideal slabs, and no forecast of whether or where a film grows, even where the methods agree. A rule that we built on such steps called 22 of 50 published cases of selective deposition rightly (44%), where always saying “no selectivity” gets 25."], "members": [{"member": "bare Cu(111)", "note": "C₅H₇N₂* + H₂O → IMe + OH*. In r²SCAN+rVV10 its products lie 0.28 eV above that top, which can matter more to its rate. Its cell is the wider one. The layer is crowded, in that its weakest molecule gains 0.6 eV less than a lone one in r²SCAN+rVV10. Any one molecule's loss can relieve that, so a fast loss may only thin the layer.", "r²SCAN+rVV10": 0.8, "rev-vdW-DF2": 0.9, "optB88-vdW": 0.91}]}, {"quantity": "the fastest reaction's effective free-energy barrier G at 250 °C and 10 Pa, in eV, such that its rate for a site is (kT/h) exp(−G/kT)", "methods_and_checks": ["Each member is the first loss from one small, full layer, of a molecule from its better-held half (or of the nearest pairs, for a disulfide). A molecule's going back as it came is left out of the losses by heat. Which sorts were searched depends on what lies near those molecules, such as a proton of the face's, so a difference between members may be their packings' doing. A lower path, or another reaction altogether, may exist. Plane-wave PAW DFT on slabs in the DFT code. Learned potentials proposed the structures, r²SCAN+rVV10 converged them, and any other method is a single point on those. Energies have no zero-point terms. The fastest of the searched reactions is taken for each member, by transition-state theory at 250 °C and 10 Pa, so its sort can change along the series. No rate can exceed the gas's collisions with a site. A star marks what is bound to the surface, and an amorphous face is one small patch, whose sites may not be typical. A product can fall back until its by-product leaves, or until a further step uses it up, which is assumed to take a second. An H atom that splits off an arriving molecule on a metal is assumed not to return. This method's transition states missed our check against measurements: r²SCAN+rVV10 put 18 of 19, mostly of small molecules on silicon and metals, lower against the gas than experiments do, and was off by 0.38 eV on average (76% of their mean size, or 3.7 decades in a rate at 250 °C), and rev-vdW-DF2 by 0.30 eV (59%). A second check judged r²SCAN+rVV10's mean errors by pass marks that we fixed beforehand. Its measurements are mostly of small molecules, and its desorptions mostly of weakly bound ones, near 200 K. The 55 free-energy barriers to desorption from metals were 22% off, mostly too high, which passes, but is no better than guessing one value for all (rev-vdW-DF2 was 30% off, mostly too low, and misses). Without Au and Ag r²SCAN+rVV10's error is 32%, which would miss. The 31 on bare oxides and graphite were 18% off, which passes (rev-vdW-DF2 was 29% off, and misses). The 20 prefactors of desorption were 1.5 decades off, mostly too high, which only just passes, but is no better than guessing one value for all. The 16 free-energy barriers to a first reaction on metals were 26% off, mostly too low, which misses (rev-vdW-DF2 was 26% off, mostly too low, and misses). The 14 free-energy barriers to a layer's decomposition on metals were 51% off, mostly too high, which misses, and is no better than guessing one value for all (rev-vdW-DF2 was 50% off, and misses). The worst was four times too high, in a perfect layer that left its fragments no free site, and 3 more layers gave no value. The 10 chances that a precursor reacts at a collision were 4.2 decades off, too high in 8, which misses, and is no better than guessing one value for all (rev-vdW-DF2 was 4.0 decades off, too high in 8, and misses). About half of those references are our estimates from the dose that saturates a face, whereas the calculation is for its best site. The 12 chances that H₂ or CH₄ reacts at a collision with a metal were 1.6 decades off, too high in 12, which passes (rev-vdW-DF2 was 1.0 decades off, too high in 10, and passes). The 43 full layers' densities were 27% off, which misses. On metals the outcome was right for 42 of 43 molecules that react on heating, and 18 of 27 that leave whole, which misses. Another 5 of its slowest cases hadn't ended. No rate was checked for a precursor of Mo, Ru or Hf, on a native oxide, or for any precursor on a layer. These are calculated steps on ideal slabs, and no forecast of whether or where a film grows, even where the methods agree. A rule that we built on such steps called 22 of 50 published cases of selective deposition rightly (44%), where always saying “no selectivity” gets 25."], "members": [{"member": "bare Cu(111)", "note": "C₅H₇N₂* + H₂O → IMe + OH*. In r²SCAN+rVV10 its products lie 0.28 eV above that top, which can matter more to its rate. In r²SCAN+rVV10 that rate is 10^-2.2 s⁻¹. Its cell is the wider one. The layer is crowded, in that its weakest molecule gains 0.6 eV less than a lone one in r²SCAN+rVV10. Any one molecule's loss can relieve that, so a fast loss may only thin the layer.", "r²SCAN+rVV10": 1.58, "rev-vdW-DF2": 1.74, "optB88-vdW": 1.69}]}]}